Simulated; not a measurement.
{"formula": "ZnInGaS4", "space_group": "I-4", "property": "phonon spectrum", "method": {"name": "harmonic phonons by finite displacements in r²SCAN", "program": "The DFT code for the forces and phonopy 4.13 for the interpolation, with our own scripts for the force constants and sums", "known_error": "In our tests of r²SCAN on insulators without moments, the highest optical frequency at Γ, without any longitudinal shift, was typically 1.3% from the measured one (91 crystals) and the entropy at 298 K 1.2% (62), with nine in ten within about 6 and 4%, but one soft polar mode was 30% too low."}, "notes": ["The force constants are from frozen waves at 4 distinct wavevectors, on a superlattice that is at least 11 Å across.", "The LO–TO splitting is from Born charges and ε∞ found by perturbation theory with r²SCAN.", "The optical frequencies at Γ are without the shift of the longitudinal modes.", "The sums over the modes are given whether or not the crystal survives to each temperature, and leave out anharmonicity and thermal expansion.", "An instability between the calculated wavevectors could be missed, as could a weak one to a uniform strain.", "The Debye temperature is that of a Debye spectrum with the same mean frequency, and can lie far from the usual one, which rests on the sound waves.", "The dispersion's lines are in the reciprocal axes of the conventional cell, and run from Γ up to the wave that doubles the primitive cell. A point with * is interpolated, which is least sure for the lowest branches, and can make a real mode imaginary. At ζ = 0 the longitudinal modes have their shift for that direction.", "Wavevectors q are in the reciprocal axes of the conventional cell.", "The remaining notes are on the crystal's structure and ground state.", "The gap in r²SCAN is typically 20 to 30% too narrow, by our tests."], "values": {"has_imaginary_modes": false, "highest_frequency_cm-1": 373, "optical_frequencies_at_gamma_cm-1": [92, 97, 97, 118, 118, 162, 216, 248, 248, 248, 301, 301, 309, 327, 345, 346, 351, 351], "highest_longitudinal_frequency_at_gamma_cm-1": 373, "frequencies_at_zone_boundary_cm-1": {"q = (1/2, 0, 1/2)": [50, 72, 86, 87, 100, 103, 106, 119, 155, 219, 229, 244, 250, 303, 313, 324, 328, 348, 352, 359, 360], "q = (1/2, 1/2, 0)": [50, 59, 68, 82, 87, 101, 105, 125, 168, 231, 232, 246, 248, 292, 309, 317, 339, 340, 349, 354, 359], "q = (0, 0, 1)": [66, 66, 76, 89, 89, 105, 113, 113, 139, 209, 247, 247, 259, 313, 313, 313, 334, 348, 348, 360, 362]}, "dispersion_cm-1": {"(ζ, 0, 0)": {"ζ = 0": [0, 0, 0, 92, 97, 103, 118, 118, 162, 216, 248, 248, 251, 301, 309, 327, 337, 345, 346, 351, 371], "ζ = 1/4*": [38, 44, 53, 87, 97, 106, 113, 115, 162, 215, 243, 247, 249, 303, 306, 329, 335, 343, 349, 354, 367], "ζ = 1/2*": [60, 70, 76, 85, 101, 102, 110, 117, 156, 219, 230, 246, 249, 303, 309, 325, 334, 345, 352, 359, 360], "ζ = 3/4*": [70, 73, 74, 87, 91, 108, 112, 116, 145, 213, 238, 247, 254, 305, 313, 317, 340, 342, 351, 357, 362], "ζ = 1": [66, 66, 76, 89, 89, 105, 113, 113, 139, 209, 247, 247, 259, 313, 313, 313, 334, 348, 348, 360, 362]}, "(ζ, ζ, 0)": {"ζ = 0": [0, 0, 0, 92, 97, 103, 118, 118, 162, 216, 248, 248, 251, 301, 309, 327, 337, 345, 346, 351, 371], "ζ = 1/8*": [24, 32, 43, 88, 98, 104, 115, 116, 163, 215, 245, 249, 249, 301, 307, 328, 337, 343, 348, 353, 369], "ζ = 1/4*": [42, 58, 74, 82, 92, 104, 110, 114, 165, 216, 242, 247, 248, 300, 304, 330, 332, 342, 349, 356, 365], "ζ = 3/8*": [49, 67, 72, 80, 88, 102, 106, 121, 167, 223, 239, 245, 248, 295, 306, 323, 334, 343, 348, 358, 358], "ζ = 1/2": [50, 59, 68, 82, 87, 101, 105, 125, 168, 231, 232, 246, 248, 292, 309, 317, 339, 340, 349, 354, 359]}, "(0, 0, ζ)": {"ζ = 0": [0, 0, 0, 93, 97, 97, 118, 118, 170, 216, 248, 248, 264, 301, 301, 309, 345, 346, 351, 351, 373], "ζ = 1/4*": [22, 22, 35, 91, 97, 97, 117, 117, 167, 215, 248, 248, 263, 303, 303, 309, 343, 348, 350, 350, 372], "ζ = 1/2*": [43, 43, 66, 86, 95, 95, 116, 116, 157, 213, 248, 248, 261, 307, 307, 310, 340, 349, 349, 352, 369], "ζ = 3/4*": [59, 59, 78, 92, 92, 94, 114, 114, 146, 210, 247, 247, 259, 311, 311, 312, 336, 348, 348, 356, 365], "ζ = 1": [66, 66, 76, 89, 89, 105, 113, 113, 139, 209, 247, 247, 259, 313, 313, 313, 334, 348, 348, 360, 362]}}, "density_of_states": {"bin_width_cm-1": 20, "percent_of_modes": [0, 1, 5, 8, 10, 13, 0, 2, 2, 0, 3, 5, 11, 0, 2, 10, 8, 15, 4]}, "mean_frequency_cm-1": 214, "mean_frequency_by_element_cm-1": {"Zn": 145, "In": 127, "Ga": 184, "S": 260}, "debye_temperature_of_the_mean_frequency_K": 410, "widest_gap_cm-1": 38, "branch_groups": [{"branches": 8, "range_cm-1": [0, 125], "kinetic_energy_percent": {"S": 29, "In": 29, "Zn": 25, "Ga": 17}}, {"branches": 1, "range_cm-1": [139, 171], "kinetic_energy_percent": {"Ga": 53, "S": 32}}, {"branches": 4, "range_cm-1": [209, 264], "kinetic_energy_percent": {"S": 68, "Zn": 18}}, {"branches": 8, "range_cm-1": [292, 373], "kinetic_energy_percent": {"S": 83}}], "zero_point_energy_meV_per_atom": 39.7, "vibrational_free_energy_meV_per_atom": {"50 K": 39, "100 K": 36, "200 K": 19, "298 K": -7, "600 K": -130, "1000 K": -351}, "vibrational_entropy_J_per_K_mol_atoms": {"50 K": 3.5, "100 K": 10.0, "200 K": 21.5, "298 K": 30.1, "600 K": 46.5, "1000 K": 59.0}, "isochoric_heat_capacity_J_per_K_mol_atoms": {"50 K": 6.3, "100 K": 12.9, "200 K": 20.0, "298 K": 22.4, "600 K": 24.3, "1000 K": 24.7}, "isochoric_specific_heat_at_298_K_J_per_g_K": 0.415, "mean_on_site_force_constant_N_per_m": {"Zn": 106, "In": 164, "Ga": 188, "S": 146}, "rms_displacement_along_one_axis_at_298_K_Å": {"Zn": 0.111, "In": 0.104, "Ga": 0.103, "S": 0.104}, "rms_displacement_along_one_axis_at_0_K_Å": {"Zn": 0.049, "In": 0.041, "Ga": 0.044, "S": 0.052}, "rms_displacement_by_axis_at_298_K_Å": {"Zn": {"c": 0.115, "perpendicular to c": 0.109}, "In": {"c": 0.11, "perpendicular to c": 0.1}, "Ga": {"c": 0.093, "perpendicular to c": 0.107}, "S": {"c": 0.105, "perpendicular to c": 0.104}}}, "structure": {"cell": {"a": 5.522, "c": 10.468}, "sites": [["Zn", "2a", 0, 0, 0], ["In", "2b", 0, 0, 0.5], ["Ga", "2c", 0, 0.5, 0.25], ["S", "8g", 0.2374, 0.2412, 0.1348]], "relaxed_in": "r²SCAN", "starting_structure": "a calculated one, made by putting other elements into a structure from the Materials Project or the Crystallography Open Database and relaxing it with the learned potential PET-OMat"}, "ground_state": {"method": "r²SCAN", "program": "dft", "energy_above_hull_meV_per_atom": 3, "magnetic_order": "none"}, "notes_on_the_results": {"notes": ["The zone's boundary is listed only where a wave doubles the cell. The softest mode there has 37% of its kinetic energy on In, 27% on S, 22% on Ga and 14% on Zn."]}, "run_times": {"this_property": ["r²SCAN single point, 51 runs: from 12 s (7 atoms, 128 k-points) to 39 s (14 atoms, 64 k-points) on 4 vCPUs (AMD EPYC), summing to 23 min.", "r²SCAN DFPT permittivity and Born charges with their ground state (7 atoms, 5×5×5 k-mesh, further k-points of its own for the field's response): 12 s on 16 vCPUs (AMD EPYC).", "phonopy, phonon spectrum and thermal properties from given force constants (7 atoms): 2 s on 4 vCPUs (AMD EPYC).", "phonopy, phonon density of states from given force constants (7 atoms): 2 s on 4 vCPUs (AMD EPYC).", "phonopy, phonon dispersion from given force constants (7 atoms): 1 s on 4 vCPUs (AMD EPYC).", "Together these used 95 vCPU-minutes."]}}